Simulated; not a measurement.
{"formula": "Sm2O3", "space_group": "P-3m1", "property": "phonon spectrum", "method": {"name": "harmonic phonons by finite displacements in r²SCAN", "program": "Our DFT code for the forces and phonopy 4.13 for the dynamical matrices, with our own scripts for the force constants, their interpolation and the sums", "known_error": "In our tests of r²SCAN on insulators without moments, the highest optical frequency at Γ, without any longitudinal shift, was typically 1.3% from the measured one (91 crystals) and the entropy at 298 K 1.2% (62), with nine in ten within about 6 and 4%, but one soft polar mode was 30% too low. Those tests had phonopy's usual interpolation, and not this one, which hasn't been tested against measurement. It's least sure for the softest sound waves, which it can make too stiff or too soft, and so for the displacements, above all in layers, chains or molecules."}, "notes": ["The force constants are from frozen waves at 14 distinct wavevectors, on a superlattice that is at least 17 Å across.", "The LO–TO splitting is from Born charges and ε∞ found by perturbation theory in our DFT code with r²SCAN.", "The optical frequencies at Γ are without the shift of the longitudinal modes.", "The sums over the modes are given whether or not the crystal survives to each temperature, and leave out anharmonicity and thermal expansion.", "The sums also lack the part of the 4f electrons that are held in the core.", "An instability between the calculated wavevectors could be missed, as could a weak one to a uniform strain.", "The Debye temperature is that of a Debye spectrum with the same mean frequency, and can lie far from the usual one, which rests on the sound waves.", "Our tests of these vibrations against measurement had no crystal with a partly filled 4f shell in the core.", "The remaining notes are on the crystal's structure and ground state.", "A real form can lie above another if it is made at high pressure or temperature. DFT can also misrank two forms, as r²SCAN puts rutile above anatase, and hcp Co above bcc.", "Sm is calculated as trivalent, with its 4f electrons held in the core, so their moment and levels are left out. Its PAW file is pslibrary's, regenerated with an added f projector that was set by agreement with VASP.", "Sm's empty 4f level may really lie below the conduction band, and narrow the gap.", "The gap in r²SCAN is usually too narrow, unless a real 4f level lies inside it."], "caution": "The crystal's structure or ground state is in some doubt; see the notes after the results.", "values": {"has_imaginary_modes": false, "highest_frequency_cm-1": 605, "optical_frequencies_at_gamma_cm-1": [107, 107, 198, 210, 210, 235, 441, 441, 452, 475, 482, 482], "highest_longitudinal_frequency_at_gamma_cm-1": 605, "frequencies_at_zone_boundary_cm-1": {"A": [64, 64, 95, 95, 105, 152, 213, 213, 431, 431, 440, 455, 489, 489, 540], "L": [76, 86, 113, 122, 147, 236, 252, 253, 288, 373, 393, 394, 484, 536, 583], "M": [78, 117, 118, 123, 167, 222, 227, 254, 325, 337, 395, 411, 484, 551, 567]}, "dispersion_cm-1": {"(ζ, 0, 0)": {"ζ = 0": [0, 0, 0, 107, 107, 198, 210, 235, 328, 441, 452, 475, 482, 482, 606], "ζ = 1/8*": [31, 37, 70, 109, 119, 194, 217, 246, 318, 414, 436, 448, 482, 526, 599], "ζ = 1/4*": [57, 70, 115, 117, 157, 183, 232, 272, 296, 361, 421, 434, 483, 546, 587], "ζ = 3/8*": [73, 97, 121, 129, 170, 203, 247, 247, 313, 340, 403, 418, 484, 550, 575], "ζ = 1/2": [78, 117, 118, 123, 167, 222, 227, 254, 325, 337, 395, 411, 484, 551, 567]}, "(ζ, ζ, 0)": {"ζ = 0": [0, 0, 0, 107, 107, 198, 210, 235, 328, 441, 452, 475, 482, 482, 606], "ζ = 1/6": [54, 85, 114, 146, 152, 180, 240, 284, 285, 350, 416, 428, 484, 548, 583], "ζ = 1/4*": [76, 102, 122, 161, 163, 194, 250, 253, 308, 350, 399, 405, 492, 549, 564], "ζ = 1/3": [83, 112, 112, 166, 166, 194, 247, 247, 315, 377, 377, 394, 501, 550, 550], "ζ = 1/2": [78, 117, 118, 123, 167, 222, 227, 254, 325, 337, 395, 411, 484, 551, 567]}, "(0, 0, ζ)": {"ζ = 0": [0, 0, 0, 107, 107, 198, 210, 210, 439, 441, 441, 452, 482, 482, 539], "ζ = 1/8*": [22, 22, 32, 106, 106, 193, 211, 211, 437, 437, 440, 453, 485, 485, 539], "ζ = 1/4*": [42, 42, 63, 102, 102, 181, 212, 212, 433, 433, 441, 453, 488, 488, 538], "ζ = 3/8*": [57, 57, 91, 97, 97, 163, 213, 213, 431, 431, 441, 454, 489, 489, 540], "ζ = 1/2": [64, 64, 95, 95, 105, 152, 213, 213, 431, 431, 440, 455, 489, 489, 540]}}, "density_of_states": {"bin_width_cm-1": 40, "percent_of_modes": [1, 6, 14, 9, 8, 7, 10, 5, 3, 8, 8, 1, 7, 7, 6, 0]}, "mean_frequency_cm-1": 289, "mean_frequency_by_element_cm-1": {"Sm": 144, "O": 386}, "debye_temperature_of_the_mean_frequency_K": 554, "widest_gap_cm-1": 0, "zero_point_energy_meV_per_atom": 53.7, "vibrational_free_energy_meV_per_atom": {"50 K": 53, "100 K": 51, "200 K": 39, "298 K": 18, "600 K": -84, "1000 K": -276}, "vibrational_entropy_J_per_K_mol_atoms": {"50 K": 2.1, "100 K": 6.9, "200 K": 16.4, "298 K": 24.0, "600 K": 39.7, "1000 K": 52.0}, "isochoric_heat_capacity_J_per_K_mol_atoms": {"50 K": 4.3, "100 K": 10.0, "200 K": 17.3, "298 K": 20.7, "600 K": 23.7, "1000 K": 24.5}, "isochoric_specific_heat_at_298_K_J_per_g_K": 0.296, "mean_on_site_force_constant_N_per_m": {"Sm": 242, "O": 156}, "rms_displacement_along_one_axis_at_298_K_Å": {"Sm": 0.07, "O": 0.088}, "rms_displacement_along_one_axis_at_0_K_Å": {"Sm": 0.031, "O": 0.058}, "rms_displacement_by_axis_at_298_K_Å": {"Sm": {"c": 0.068, "perpendicular to c": 0.071}, "O": {"c": 0.088, "perpendicular to c": 0.088}}}, "measured": ["Measured on Sm2O3 (phase not stated): Debye temperature 426 K.", "Measured on Sm2O3 (phase not stated): heat capacity 116 J/(mol K).", "Measured on Sm2O3 (phase not stated): heat capacity 23.7 J/(K·mol of atoms) (293 K).", "Measured on Sm2O3 (phase not stated): heat capacity 114.5 J/(mol K) (298 K).", "Measured on Sm2O3 (Ia-3): highest zone-centre phonon 554 cm⁻¹ (powder, Raman).", "Measured on Sm2O3 (C2/m): standard entropy 30.2 J/(K·mol of atoms) (298.15 K, evaluated compilation).", "Measured on Sm2O3 (phase not stated): standard entropy 30.2 J/(K·mol of atoms) (298.15 K, includes estimated low-temperature extrapolation, cryogenic heat capacity).", "Measured on Sm2O3 (monoclinic B-type): standard entropy 151 J/(mol K) (298.15 K)."], "structure": {"cell": {"a": 3.777, "c": 5.941}, "sites": [["Sm", "2d", "1/3", "2/3", 0.2483], ["O", "1a", 0, 0, 0], ["O", "2d", "1/3", "2/3", 0.6456]], "relaxed_in": "r²SCAN", "starting_structure": "a calculated one from the Materials Project"}, "ground_state": {"method": "r²SCAN", "program": "our DFT code", "energy_above_hull_meV_per_atom": 18, "magnetic_order_without_4f_moments": "none"}, "notes_on_the_results": {"notes": ["For the interpolation, each force constant, apart from the dipoles' part, which is summed by Ewald's method, is shared among its pair's periodic images, with weights that fall as the seventh power of their distance, and the shares are then adjusted to meet Born and Huang's conditions of rotational invariance and zero stress. That leaves the modes at the superlattice's own wavevectors as they were calculated.", "The zone's boundary is listed only where a wave doubles the cell. The softest mode there has 93% of its kinetic energy on Sm, and moves the atoms mostly perpendicular to c. Sm moves furthest.", "The spectrum has no gap wider than 6 cm⁻¹.", "The dispersion's lines are in the reciprocal axes of the conventional cell, and run from Γ up to the wave that doubles the primitive cell. A point with * is interpolated, which is least sure for the lowest branches, and can make a real mode imaginary, or an imaginary one real. At ζ = 0 the longitudinal modes have their shift for that direction.", "The remaining notes are on the crystal's structure and ground state.", "The crystal lies 18 meV per atom above another structure of this formula, a measured one (COD 1537836) in space group Ia-3."]}, "run_times": {"this_property": ["Our DFT code, r²SCAN single point, 36 runs: from 8 s (5 atoms, 144 k-points) to 41 s (15 atoms, 48 k-points) on 4 vCPUs (Intel Xeon), summing to 15 min.", "Our DFT code, r²SCAN single point, 41 runs (30 atoms, 24 k-points): 12 to 29 s each on 16 vCPUs (Intel Xeon), summing to 14 min.", "Our DFT code, r²SCAN DFPT permittivity and Born charges with their ground state (5 atoms, 144 k-points, 144-point k-mesh for the field's response in a reduced basis, 1,152-point k-mesh for the sum of the electric susceptibility): 1.7 min on 4 vCPUs (Intel Xeon).", "phonopy, phonon spectrum and thermal properties from given force constants (5 atoms): 2 s on 4 vCPUs (AMD EPYC).", "phonopy, phonon spectrum and thermal properties from given force constants (5 atoms): 9 s on 1 vCPU (Intel Xeon).", "phonopy, phonon density of states from given force constants (5 atoms): 4 s on 1 vCPU (Intel Xeon).", "phonopy, phonon dispersion from given force constants (5 atoms): 1 s on 1 vCPU (Intel Xeon).", "Together these used 4.7 vCPU-hours."]}}